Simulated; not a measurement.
{"formula": "AuHfN", "space_group": "Pmmn", "property": "optical response and colour of a metal", "method": {"name": "r²SCAN", "program": "dft", "known_error": "In our tests on 21 metals, its reflectance near 633 nm missed the measured one by 4 percentage points in the median, but by 19 to 28 in copper, TiN and AuAl₂, and in an earlier test by 38 in VN."}, "notes": ["The spectrum is that of independent particles, without local fields or spin–orbit coupling. The free electrons' damping isn't calculated, but taken as 0.1 eV. The transitions between bands are smeared by 0.1 eV, and their lifetimes, which would smooth peaks and dips, are left out.", "r²SCAN puts the filled d bands of Au too high, so any transitions from them begin too low, in a true metal by some tenths of an eV.", "The lowest plasmon is taken as the first energy at which ε₁ rises through zero with an ε₂ under 2, or under 5 if that zero is sharp. The strongest peak of energy loss can lie far higher. Over 8 eV ε₁ often grazes zero, so the plasmon can be many eV wide, and another zero could have counted. Its energy hasn't been tested against measurement."], "structure": {"origin_choice": 2, "cell": {"a": 3.708, "b": 4.032, "c": 6.404}, "sites": [["Au", "2a", 0.25, 0.25, 0.0001], ["Hf", "2b", 0.25, 0.75, 0.636], ["N", "2a", 0.25, 0.25, 0.5226]], "relaxed_in": "r²SCAN", "starting_structure": "a calculated one from the Alexandria database"}, "values": {"unscreened_plasma_energy_of_free_electrons_eV": 4.16, "least_unscreened_plasma_energy_over_polarisations_eV": 2.13, "polarisation_of_plasmon_and_onset": "along a", "lowest_plasmon_eV": 13.98, "interband_onset_eV": null, "reflectance_percent": {"450 nm": 34, "550 nm": 39, "633 nm": 51, "650 nm": 53}, "permittivity_at_633_nm": {"ε1": -0.52, "ε2": 5.6}, "dip_in_reflectance": {"wavelength_nm": 420, "reflectance_percent": 31}, "interband_ε2": {"0.5 eV": 35, "0.75 eV": 24, "1 eV": 20, "1.25 eV": 15, "1.5 eV": 15, "2 eV": 5.1, "3 eV": 7.6, "5 eV": 7.9}, "plasmonic_quality_−ε1/ε2_at_633_nm": 0.09, "colour_CIELAB": {"L*": 70, "a*": 6, "b*": 9, "C*": 11}, "sunlight_absorbed_by_an_opaque_piece_percent": 51, "daylight_through_a_10_nm_film_percent": 46, "width_of_hyperbolic_range_eV": 0.34, "absorption_of_a_small_sphere_in_water_um2_per_um3": {"400 to 700 nm": 20, "700 to 1350 nm": 3.9}, "mean_interband_ε2_from_800_to_2500_nm": 20}, "ground_state": {"method": "r²SCAN", "program": "dft", "energy_above_hull_meV_per_atom": 39, "magnetic_order": "none"}, "notes_on_the_results": {"notes": ["A reflectance is a flat surface's at normal incidence, and the colour is that of its mirror reflection in daylight. They and ε are means over polarisations. The film is free-standing, and the sunlight is AM1.5G. The sphere is far smaller than the wavelength, and a value for a range is a mean over photon energy. The dip is the lowest clear local minimum from 390 to 750 nm, and its place is only rough.", "The crystal is so anisotropic that the film is calculated from the whole tensor of ε, and not from its mean. The film's value is the daylight that passes through flat grains which are much wider than the wavelength, averaged over all their orientations, for unpolarised light that falls face on. A single crystal 10 nm thick would pass 38 to 55%, depending on its orientation. A film whose grains are far smaller than its thickness would pass 47%, by Bruggeman's effective medium. We haven't tested either model of the grains against a measured film, and grains of a size between them can give a value outside both.", "The free electrons' plasma energy is 4.16 eV (5.0 along a, 4.8 along b and 2.1 along c). The plasmon is given for light polarised along a, where the crystal conducts best. That polarisation's ε₁ first rises through zero at 2.28 eV, but with an ε₂ of 8.1 that is too damped to count as a plasmon. The lowest zero that is sharp, or has little loss, is the plasmon at 13.98 eV.", "Up to 8 eV, the mean ε₂ of the transitions between bands has a local peak of 11 at 3.6 eV. For light polarised along a, the ε₂ of the transitions between bands is already over 1 at 0.3 eV, the lowest energy that is looked at, so no onset is given. A clear window, in which it stays under 1 just above the plasmon, is looked for only where the plasmon lies under 5 eV.", "At 633 nm, by axis, ε is −5.5 + 7.4i along a, −7.8 + 7.7i along b and 12 + 1.6i along c. Depending on the polarisation, it reflects 58% along a, 65% along b and 30% along c, a contrast of 35 points.", "Between 0.5 and 5 eV, a small sphere of it in water absorbs with its most prominent peak at 2.68 eV, where its cross-section for each volume is 24 μm² per μm³ and ε is −0.26 + 4.9i for the polarisation that absorbs most. By 5 eV that cross-section has risen further, to 49. The sphere's plasmon needs ε₁ near −3.5 and a small ε₂.", "From 1.64 eV to 1.98 eV the crystal is hyperbolic: ε₁ is negative for one polarisation and positive for another, and in both larger in size than ε₂. The loss matters least at 1.72 eV, where ε is −12 + 11i along a, −14 + 13i along b and 11 + 1.3i along c. Its lower end is set by the negative ε₁, and just beyond it ε is −15 + 15i along a. Its upper end is set by the negative ε₁, and just beyond it ε is −7.2 + 7.3i along b."]}, "run_times": {"this_property": ["r²SCAN single point with independent-particle optics (6 atoms, 630 k-points, 315-point k-mesh for the optics, 91 bands, k·p interpolation between the k-points): 75 s on 4 vCPUs (AMD EPYC)."]}}